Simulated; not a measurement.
{"formula": "YPd2Al9", "space_group": "I4_1/amd", "property": "plasma frequency and Fermi velocity", "method": {"name": "r²SCAN", "program": "The DFT code and BoltzTraP2 26.3.1", "known_error": "In our tests on 28 metals, its plasma frequencies missed the measured ones by 13% in the median and were mostly too high, most of all in the magnets Fe and FeSn, at 1.7 and 2.6 times the measured."}, "notes": ["BoltzTraP2 interpolated the bands from 2376 irreducible k-points. The sums over the Fermi surface are at 300 K, without spin–orbit coupling. The plasma frequency is Drude's, unscreened. All electrons are taken to have one mean free path λ, which isn't calculated. Correlations that make electrons heavier are left out."], "values": {"plasma_frequency_eV": 3.45, "rms_fermi_velocity_1e5_m_per_s": 4.41, "resistivity_times_mean_free_path_1e-16_ohm_m2": 19.8, "lowest_plasma_frequency_eV": 3.06, "highest_plasma_frequency_eV": 4.13, "resistivity_times_mean_free_path_along_best_axis_1e-16_ohm_m2": 15.7, "resistivity_times_mean_free_path_along_worst_axis_1e-16_ohm_m2": 22.7}, "structure": {"origin_choice": 2, "cell": {"a": 10.684, "c": 7.043}, "sites": [["Y", "4a", 0, 0.75, 0.125], ["Pd", "8d", 0, 0, 0.5], ["Al", "4b", 0, 0.25, 0.375], ["Al", "32i", 0.122, 0.0485, 0.1807]], "relaxed_in": "r²SCAN", "starting_structure": "a calculated one from the Alexandria database"}, "ground_state": {"method": "r²SCAN", "program": "dft", "energy_above_hull_meV_per_atom": 92, "magnetic_order": "none"}, "notes_on_the_results": {"notes": ["The plasma frequency is 3.06 eV in the ab plane and 4.13 along c, with a root mean square of 3.45. On their own k-mesh, these sums have 0.39 states per eV and atom at the Fermi level.", "The resistivity times λ is 22.7 × 10⁻¹⁶ Ω m² in the ab plane and 15.7 along c, with a harmonic mean of 19.8."]}, "run_times": {"this_property": ["r²SCAN single point with band energies, 13 runs (24 atoms, 108 k-points): from 11 s (bands at 29 k-points) to 48 s (bands at 792 k-points) on 16 vCPUs (AMD EPYC), summing to 6.2 min.", "BoltzTraP2, band interpolation and Boltzmann transport, 6 runs (24 atoms): from 3 s (9 bands, 29 irreducible k-points) to 52 s (11 bands, 2,376 irreducible k-points) on 4 vCPUs (AMD EPYC), summing to 76 s.", "Together these used 1.8 vCPU-hours."]}}